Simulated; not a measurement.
{"formula": "RbNpO2(NO3)3", "space_group": "R-3c", "property": "orbital make-up of the electronic states", "method": {"name": "r²SCAN+U (U = 1 eV on Np), with Löwdin's projections of the states", "program": "dft", "known_error": "We haven't tested it with a U on an f shell, and without a U another choice of orbitals often changes a share by 10 to 60% of itself, and typically moves a centre by 0.1 eV, or by 0.3 for an early metal's d and 0.7 for a metal's p."}, "notes": ["The DFT code projects the states on free atoms' orbitals, made orthogonal by Löwdin's method, and our own script averages over energy, so counts and shares are approximate.", "A shell's centre is the mean energy of the middle 80% of its filled states, over all its element's atoms, and its marks are the means around their 10% and 90% points. Its count includes its share of the bonds, so a formally empty shell has one too.", "What a shell has below the lowest energy that is counted, as in the 2s bands of N, O and F, is left out, so its count can be short.", "Energies are from the valence-band top, and states are counted down to −12 eV, or −17 for Rb 4p. A shell may have gaps between its marks, so its centre is a mean and needn't be a level. Weight in a distant band can pull a mark far out, and the centre too.", "The U lowers the filled states of the shell that it acts on and raises the empty ones, so these figures depend on its size.", "In reality the 5f states of Np are much changed by spin–orbit coupling and by correlation, which are left out, so their figures are only a rough guide.", "The shares of the highest filled and the lowest empty state are means over any states that are degenerate with them. Those within 0.3 eV can differ, since a flatter band nearby can outweigh that state.", "The rest of the states lies in shells that aren't named, such as most elements' outer s, or in no orbital, as between the atoms. Most metals' empty p shells aren't projected on, so their neighbours' counts and shares take in part of that weight.", "The d shell of Np is wide enough to take in part of the neighbours' states, so its weight in the filled states can be too high.", "These states are calculated without spin–orbit coupling, which would split Rb 4p.", "The remaining notes are on the crystal's structure and ground state.", "The ground state's moments on neptunium are the spins alone, without the orbital moments that spin–orbit coupling brings. The real moments on neptunium, and their order, may be quite different, or they may vanish.", "With spin–orbit coupling a gap in r²SCAN+U is usually too narrow, so it needn't be nearer the real one than the gap without.", "r²SCAN+U can choose the wrong magnetic order, or give one to a crystal that really has none."], "caution": "The crystal's structure or ground state is in some doubt; see the notes after the results.", "values": {"filled_shells": {"Rb 4p": {"electrons_per_atom": 6.0, "centre_eV": -8.07, "lower_mark_eV": -8.3, "upper_mark_eV": -7.7}, "Np 6d": {"electrons_per_atom": 1.6, "centre_eV": -3.81, "lower_mark_eV": -8.1, "upper_mark_eV": -1.7}, "Np 5f": {"electrons_per_atom": 3.7, "centre_eV": -1.52, "lower_mark_eV": -3.2, "upper_mark_eV": 0.0}, "N 2p": {"electrons_per_atom": 1.8, "centre_eV": -7.75, "lower_mark_eV": -8.1, "upper_mark_eV": -7.1}, "O 2p": {"electrons_per_atom": 4.4, "centre_eV": -3.04, "lower_mark_eV": -8.1, "upper_mark_eV": -0.9}}, "shares_within_0.3_eV_of_the_valence_band_top_percent": {"Np 5f": 90, "O 2p": 9}, "shares_within_0.3_eV_of_the_conduction_band_bottom_percent": {"Np 5f": 88, "O 2p": 11, "the rest": 1}, "shares_of_the_highest_filled_state_percent": {"Np 5f": 88, "O 2p": 11}, "shares_of_the_lowest_empty_state_percent": {"Np 5f": 97, "O 2p": 2, "the rest": 1}, "other_spins_edge_below_the_valence_band_top_eV": 0.57, "other_spins_edge_above_the_conduction_band_bottom_eV": 0.52, "top_and_bottom_have_opposite_spins": false}, "structure": {"cell": {"a": 9.376, "c": 18.852}, "sites": [["Rb", "6b", 0, 0, 0], ["Np", "6a", 0, 0, 0.25], ["N", "18e", 0.3102, 0, 0.25], ["O", "12c", 0, 0, 0.1576], ["O", "18e", 0.4395, 0, 0.25], ["O", "36f", 0.0295, 0.495, 0.9114]], "relaxed_in": "r²SCAN+U (U = 1 eV on Np)", "starting_structure": "a measured one from the Crystallography Open Database"}, "ground_state": {"method": "r²SCAN+U", "program": "dft", "energy_above_hull_meV_per_atom": 0, "magnetic_order": "ferromagnetic", "kind_of_order_is_decided_in_this_method": false}, "notes_on_the_results": {"notes": ["The highest energy at which Rb 4p holds most of the states is −7.98 eV, with no empty range between that and the next filled states.", "The remaining notes are on the crystal's structure and ground state.", "The magnetic order is undecided, since the lowest states are too close to rank with confidence.", "An order of the f orbitals strains the crystal by up to 0.3% and shifts atoms by up to 0.02 Å, which is averaged out in the structure that is given.", "The electrons with a U may settle in several states, and this is the lowest that a search found in this cell."]}, "run_times": {"this_property": ["r²SCAN+U single point with density of states (32 atoms, 4×4×4 k-mesh, 8×8×8 k-mesh for the density of states, spin-polarised): 3.5 min on 16 vCPUs (AMD EPYC)."]}}